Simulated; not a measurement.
{"formula": "CuRe2(NH3)4O8", "space_group": "P-1", "property": "orbital make-up of the electronic states", "method": {"name": "r²SCAN+U+rVV10 (U = 3 eV on Cu), with Löwdin's projections of the states", "program": "our DFT code", "known_error": "In our tests on eleven compounds of Cr to Ni, VASP's U, which acts on other orbitals than our DFT code's, gave the d states 1 to 9 points more of the valence edge, in one made the lowest empty state another band's, and moved the d states' centre up by up to 0.4 eV and the anion's p down by up to 0.6 in the five where those were compared, while another choice of orbitals often changes a share by 10 to 60% of itself."}, "notes": ["Our DFT code projects the states on free atoms' orbitals, made orthogonal by Löwdin's method, and our own script averages over energy, so counts and shares are approximate.", "A shell's centre is the mean energy of the middle 80% of its filled states, over all its element's atoms, and its marks are the means around their 10% and 90% points. Its count includes its share of the bonds, so a formally empty shell has one too.", "What a shell has below the lowest energy that is counted, as in the 2s bands of N, O and F, is left out, so its count can be short.", "Energies are from the valence-band top, and states are counted down to −12 eV. A shell may have gaps between its marks, so its centre is a mean and needn't be a level. Weight in a distant band can pull a mark far out, and the centre too.", "The U lowers the filled states of the shell that it acts on and raises the empty ones, so these figures depend on its size.", "The shares of the highest filled and the lowest empty state are means over any states that are degenerate with them. Those within 0.3 eV can differ, since a flatter band nearby can outweigh that state.", "The rest of the states lies in shells that aren't named, such as most elements' outer s, or in no orbital, as between the atoms. Most metals' empty p shells aren't projected on, so their neighbours' counts and shares take in part of that weight.", "These states are calculated without spin–orbit coupling, which would split Re 5d.", "The remaining notes are on the crystal's structure and ground state.", "In our tests on ten oxides and oxychlorides of divalent Cu, the gap in r²SCAN with a U missed measured ones by 0.4 eV on average, and was from 1.0 too narrow to 0.4 too wide.", "r²SCAN+U+rVV10 can choose the wrong magnetic order, or give one to a crystal that really has none."], "caution": "The crystal's structure or ground state is in some doubt; see the notes after the results.", "structure": {"cell": {"a": 6.455, "b": 6.686, "c": 7.318, "alpha": 67.25, "beta": 80.09, "gamma": 70.66}, "sites": [["Cu", "1a", 0, 0, 0], ["Re", "2i", 0.4089, 0.648, 0.7176], ["O", "2i", 0.2262, 0.8438, 0.5417], ["O", "2i", 0.3081, 0.6903, 0.9395], ["O", "2i", 0.3342, 0.3108, 0.3481], ["O", "2i", 0.4185, 0.3779, 0.7351], ["N", "2i", 0.0293, 0.228, 0.7248], ["N", "2i", 0.226, 0.0748, 0.103], ["H", "2i", 0.0016, 0.1796, 0.6175], ["H", "2i", 0.0874, 0.6217, 0.2853], ["H", "2i", 0.171, 0.1339, 0.2168], ["H", "2i", 0.177, 0.2612, 0.6885], ["H", "2i", 0.2962, 0.1877, 0.9956], ["H", "2i", 0.3473, 0.9272, 0.1598]], "relaxed_in": "r²SCAN+U+rVV10 (U = 3 eV on Cu)", "starting_structure": "a calculated one from the Open Quantum Materials Database"}, "values": {"filled_shells": {"Cu 3d": {"electrons_per_atom": 9.3, "centre_eV": -3.24, "lower_mark_eV": -5.5, "upper_mark_eV": -1.7}, "Re 5d": {"electrons_per_atom": 3.9, "centre_eV": -5.68, "lower_mark_eV": -6.4, "upper_mark_eV": -5.3}, "O 2p": {"electrons_per_atom": 4.7, "centre_eV": -3.55, "lower_mark_eV": -6.0, "upper_mark_eV": -2.0}, "N 2p": {"electrons_per_atom": 4.3, "centre_eV": -5.62, "lower_mark_eV": -7.5, "upper_mark_eV": -2.3}, "H 1s": {"electrons_per_atom": 0.4, "centre_eV": -6.94, "lower_mark_eV": -7.7, "upper_mark_eV": -5.2}}, "shares_within_0.3_eV_of_the_valence_band_top_percent": {"N 2p": 62, "Cu 3d": 23, "O 2p": 2, "H 1s": 1, "the rest": 11}, "shares_within_0.3_eV_of_the_conduction_band_bottom_percent": {"Cu 3d": 57, "N 2p": 27, "Re 5d": 3, "O 2p": 2, "H 1s": 1, "the rest": 9}, "shares_of_the_highest_filled_state_percent": {"N 2p": 63, "Cu 3d": 23, "O 2p": 3, "H 1s": 1, "the rest": 10}, "shares_of_the_lowest_empty_state_percent": {"Cu 3d": 55, "N 2p": 24, "Re 5d": 6, "O 2p": 4, "H 1s": 2, "the rest": 10}, "other_spins_edge_below_the_valence_band_top_eV": 0.99, "other_spins_edge_above_the_conduction_band_bottom_eV": 0.52, "top_and_bottom_have_opposite_spins": true}, "ground_state": {"method": "r²SCAN+U+rVV10", "program": "our DFT code", "energy_above_hull_meV_per_atom": 8, "magnetic_order": "ferromagnetic", "kind_of_order_is_decided_in_this_method": false}, "notes_on_the_results": {"notes": ["The remaining notes are on the crystal's structure and ground state.", "The lowest calculated mixture of competing phases rests on the fitted energy of Cu, with which that metal's compounds are usually off by 0.1 eV for each of its atoms, and seldom by over 0.3. Alloys and other metal-rich compounds of Cu are left out in r²SCAN+U+rVV10, and one of them might lower the mixture.", "The magnetic order is undecided, since the lowest states are too close to rank with confidence.", "The gap depends on the order: in r²SCAN+U+rVV10 and on the same k-points, another state, with opposed spins and no net moment, has a gap that is 0.13 eV wider.", "The electrons with a U may settle in several states, and this is the lowest that a search found in this cell."]}, "run_times": {"this_property": ["Our DFT code, r²SCAN+U+rVV10 single point with density of states (27 atoms, 80 k-points, 810-point k-mesh for the density of states, spin-polarised): 2.1 min on 16 vCPUs (AMD EPYC)."]}}